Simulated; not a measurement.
{"formula": "Sb2S3", "space_group": "P-1", "property": "lattice thermal conductivity", "of": {"temperature_K": 600}, "method": {"name": "the phonons' Boltzmann equation with three-phonon, four-phonon and isotope scattering, and wave-like tunnelling between branches, on forces from r²SCAN+rVV10", "program": "The DFT code, phono3py 4.13 and FourPhonon 1.3, with our own scripts for the force constants", "known_error": "Our test against measurement left out runs that failed such a check."}, "notes": ["An element's sites are numbered in the order in which the structure lists them.", "Wavevectors q are in the reciprocal axes of the conventional cell.", "The values leave out spin–orbit coupling.", "The remaining notes are on the crystal's structure and ground state.", "The gap in r²SCAN+rVV10 is typically 20 to 30% too narrow, by our tests."], "caution": "Some of these results are doubtful; see the notes after them.", "values": {"conductivity_W_per_m_K": null}, "structure": {"cell": {"a": 6.211, "b": 8.804, "c": 10.501, "alpha": 100.19, "beta": 97.85, "gamma": 89.09}, "sites": [["Sb", "2i", 0.0624, 0.1378, 0.1507], ["Sb", "2i", 0.1632, 0.8184, 0.3454], ["Sb", "2i", 0.42, 0.6965, 0.6632], ["Sb", "2i", 0.3882, 0.3664, 0.8343], ["S", "2i", 0.0593, 0.0904, 0.3766], ["S", "2i", 0.0383, 0.27, 0.8752], ["S", "2i", 0.2321, 0.394, 0.2366], ["S", "2i", 0.2777, 0.4308, 0.6141], ["S", "2i", 0.3106, 0.7678, 0.8841], ["S", "2i", 0.4879, 0.892, 0.2608]], "relaxed_in": "r²SCAN+rVV10", "starting_structure": "a guess, made by putting other elements into another crystal's structure, and relaxing or resizing it with learned potentials"}, "ground_state": {"method": "r²SCAN+rVV10", "program": "dft", "energy_above_hull_meV_per_atom": 39, "magnetic_order": "none"}, "notes_on_the_results": {"notes": ["The conductivity isn't settled, since much of the heat would pass by tunnelling between modes, which this method overestimates in a crystal of weakly bound layers, chains or molecules.", "The solution itself came to 0.45 W/(m K), as a mean over directions. That and the figures below may be far off, and count as no values. The force constants were fitted to the forces in 142 randomly displaced supercells, with Born charges found by perturbation theory with r²SCAN.", "By direction, the solution came to 0.52 W/(m K) along a, 0.53 along b and 0.32 along c, and its principal values are 0.30, 0.52 and 0.53. The lowest lies 6° from the normal to a and b. The lowest isn't settled, since much of it is tunnelling between modes, which this method overestimates across weakly bound layers or chains.", "The heat capacity is 1.45 MJ/(m³ K). In displacements as large as classical thermal motion's, the cubic forces are 25% of the harmonic ones. The strongest bonds set that figure, which says little of a loosely held atom. Over all the modes, most of which carry little heat, the phonons' widths are on average 5.1% of their frequencies, and would be 3.3% without four-phonon scattering. Four-phonon collisions make 20% of the scattering of those that carry the heat.", "Half of the heat is carried by phonons below 22 cm⁻¹, and nine tenths below 97, in a spectrum that reaches 350 and whose widest gap runs from 159 to 270. Half is carried by free paths of over 7.4 nm, in modes that hold 0.89% of the heat capacity. Half is carried by phonons that are faster than 1.4 km/s, and half by those that live longer than 5.1 ps. These medians follow whichever modes still carry the heat, so more scattering can raise them.", "By frequency, in steps of 20 cm⁻¹ from zero, the shares of the heat are 42, 36, 7, 2, 4, 3 and 2%, with 5% above 140. By branch, counted from the lowest at each wavevector, the first 6 carry 22, 23, 22, 6, 4 and 2%, and the other 54 together 20%.", "These are the 8 modes with the largest shares of the heat on this mesh of 315 wavevectors, each with its number of equivalent wavevectors, its frequency, speed and lifetime, and their joint share: branch 3 at q = (1/9, 0, 0), ×2, 17 cm⁻¹, 2.9 km/s, 19 ps, 4.8%; branch 3 at q = (0, 1/7, 0), ×2, 14 cm⁻¹, 2.4 km/s, 18 ps, 3.0%; branch 2 at q = (1/9, 0, 0), ×2, 10 cm⁻¹, 1.8 km/s, 19 ps, 1.9%; branch 2 at q = (0, 1/7, 0), ×2, 9 cm⁻¹, 1.8 km/s, 20 ps, 1.7%; branch 3 at q = (1/9, 0, −1/5), ×2, 20 cm⁻¹, 2.6 km/s, 8.3 ps, 1.7%; branch 1 at q = (0, 1/7, 0), ×2, 8 cm⁻¹, 1.4 km/s, 27 ps, 1.5%; branch 3 at q = (0, 0, 1/5), ×2, 16 cm⁻¹, 2.2 km/s, 7.5 ps, 1.3%; branch 2 at q = (0, 1/7, −1/5), ×2, 12 cm⁻¹, 1.7 km/s, 14 ps, 1.2%. The modes nearest Γ also stand for the longer waves that the mesh misses, so their shares, and those of the lowest frequencies, depend on the mesh. The four-phonon rates are sampled at random, so the lifetime and share of a mode that is scattered mostly that way can be far off.", "It would be 18% higher without four-phonon scattering, the same with one isotope of each element, and the same by relaxation times, which treat every collision as resisting the flow. Tunnelling between modes gives 38% of it, or 0.17 W/(m K), which is left out of the shares of the heat above. Our own correction for the longest sound waves, which phono3py's mesh samples poorly, gives 9% of the conductivity. In grains of 100 nm, whose walls scatter every phonon, it is 0.42 W/(m K), or 93% as much. That includes 0.17 W/(m K) of tunnelling, which was calculated again with the walls' scattering added to the modes' widths. Of the heat in those grains, tunnelling aside, half is carried below 24 cm⁻¹ and nine tenths below 103, and the lowest three branches carry 64%. Tunnelling isn't calculated again for the mean values without four-phonon scattering and with one isotope of each element, but is held at 0.17 W/(m K).", "By the fitted force constants, the lowest optical mode at Γ is 23 cm⁻¹, moving the atoms mostly along a, with 72% of its kinetic energy on Sb (23% on Sb2 and 20% on Sb4) and 28% on S; and the lowest mode of the waves that double the cell, at q = (0, 0, 1/2), is 14 cm⁻¹, with 74% of its kinetic energy on Sb (20% on Sb4 and 19% on Sb3) and 26% on S. Under 40 cm⁻¹ the fit can be off by tens of cm⁻¹, and can hide a weak instability. A mode can be low because its atoms are heavy, so these shares needn't show which atom is held most loosely.", "At 600 K its phonons are strongly damped. Heat then also shifts their frequencies, which is left out, and can change the value by a third or more.", "A separate calculation of its harmonic spectrum, by frozen waves, found no imaginary mode at its own wavevectors.", "The remaining notes are on the crystal's structure and ground state.", "The crystal lies 39 meV per atom above another structure of this formula, one from the Materials Project in space group Pnma, whose strongest bonds, judged by their lengths, form chains."]}, "run_times": {"this_property": ["Drawing of randomly displaced supercells: 3 s on 4 vCPUs (AMD EPYC).", "r²SCAN+rVV10 single point, 146 runs: from 9 s (60 atoms, 4 k-points) to 43 s (100 atoms, 2×2×2 k-mesh) on 16 vCPUs (AMD EPYC), summing to 51 min.", "r²SCAN DFPT permittivity and Born charges with their ground state (20 atoms, 36 k-points, further k-points of its own for the field's response): 57 s on 16 vCPUs (AMD EPYC).", "phono3py and FourPhonon, phonon Boltzmann transport with three-phonon scattering and randomly sampled four-phonon processes, after a fit of force constants to given forces (20 atoms, 315 three-phonon q-points): 15 min on 16 vCPUs (AMD EPYC).", "Together these used 18 vCPU-hours."]}}